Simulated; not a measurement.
{"formula": "CsK5At6", "space_group": "C2/m", "property": "electric field gradients and quadrupole couplings", "method": {"name": "r²SCAN+rVV10", "program": "dft", "known_error": "In our tests on 74 crystals, 83 quadrupole couplings of various elements lay typically 10% from the measured ones, and within 25% four times in five, though small ones can be far off."}, "notes": ["The gradients are for atoms at rest. Vzz is the tensor's principal value of largest size. A coupling is the size of eQVzz/h, for the isotope's tabulated quadrupole moment Q (Stone, IAEA, INDC(NDS)-0833, 2021). A site's number counts its element's sites in the structure's order.", "Spin–orbit coupling is left out, which can move the gradients at and beside At. In our tests it moved some heavy elements' by next to nothing, and Bi's in Bi₂Se₃ by over half.", "We haven't compared a gradient at At1 and At2 with measurement, so the known error doesn't cover it.", "The remaining notes are on the crystal's structure and ground state.", "Nearly all the compounds of At from which the hull is built are copies of like elements' compounds, so a missing competing phase is likelier than usual.", "Spin–orbit coupling, left out unless a result names it, is strong in At. In our r²SCAN tests it raised four astatides' formation energies by 0.2 eV per At atom, lowered KAtF₄'s by as much, and narrowed the astatides' gaps by up to 0.9 eV.", "The gap in r²SCAN+rVV10 is typically 20 to 30% too narrow, by our tests.", "With spin–orbit coupling a gap in r²SCAN+rVV10 is usually too narrow, so it needn't be nearer the real one than the gap without."], "values": {"sites": {"Cs": {"Vzz_1e21_V_per_m2": 0.43, "asymmetry": 0.0, "isotope": "133Cs", "quadrupole_coupling_size_MHz": 0.035, "highest_NQR_line_MHz": 0.008}, "K1": {"Vzz_1e21_V_per_m2": -0.64, "asymmetry": 0.77, "Vzz_axis": "towards a neighbouring At", "isotope": "39K", "quadrupole_coupling_size_MHz": 0.931, "highest_NQR_line_MHz": 0.51}, "K2": {"Vzz_1e21_V_per_m2": -0.22, "asymmetry": 0.11, "Vzz_axis": "at 54° to its shortest bond (to At)", "isotope": "39K", "quadrupole_coupling_size_MHz": 0.316, "highest_NQR_line_MHz": 0.158}, "K3": {"Vzz_1e21_V_per_m2": 0.4, "asymmetry": 0.26, "Vzz_axis": "at 80° to its shortest bond (to At)", "isotope": "39K", "quadrupole_coupling_size_MHz": 0.578, "highest_NQR_line_MHz": 0.292}, "At1": {"Vzz_1e21_V_per_m2": -6.28, "asymmetry": 0.78}, "At2": {"Vzz_1e21_V_per_m2": -6.12, "asymmetry": 0.48}}}, "structure": {"cell": {"a": 8.944, "b": 15.477, "c": 8.937, "beta": 109.55}, "sites": [["Cs", "2a", 0, 0, 0], ["K", "2d", 0, 0.5, 0.5], ["K", "4g", 0, 0.3318, 0], ["K", "4h", 0, 0.1615, 0.5], ["At", "4i", 0.2634, 0, 0.7435], ["At", "8j", 0.2387, 0.3258, 0.7404]], "relaxed_in": "r²SCAN+rVV10", "starting_structure": "a guess, made by putting other elements into another crystal's structure, with its cell estimated from like compounds, by learned potentials and a fit to DFT's volumes"}, "ground_state": {"method": "r²SCAN+rVV10", "program": "dft", "energy_above_hull_meV_per_atom": 14, "magnetic_order": "none"}, "run_times": {"this_property": ["r²SCAN+rVV10 single point with electric field gradients (12 atoms, 80 k-points): 31 s on 16 vCPUs (Intel Xeon)."]}}